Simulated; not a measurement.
{"formula": "ThGa", "space_group": "Pnma", "property": "magnetic ground state among collinear orders", "method": {"name": "r²SCAN", "program": "dft", "known_error": "On metals with no moment on V to Ni or in an f shell in our tests, it told rightly whether a magnet has a net moment or is an antiferromagnet in 4 of 7, gave moments to 7 of 18 that have no magnetic order, and made weak magnets' moments several times too large. Its competing phases and elements may have used one too. Put on one zero, their energies agreed within 0.13 meV per atom in nine of ten, but about one magnetic run in fifty ended in another state."}, "notes": ["The moments are spins alone, and a site's is that within a sphere whose radius is about 0.4 of its atom's shortest bond.", "A label such as Th1 counts that element's sites, in the structure's order.", "The values with spin–orbit coupling rest on a further run, with no atom moved and the spins started along c. All the others leave it out."], "caution": "Some of these results are doubtful; see the notes after them.", "values": {"magnetic_order": "ferromagnetic", "kind_of_order_is_decided_in_this_method": false, "net_moment_μB_per_formula_unit": 0.34, "magnetisation_T": 0.077, "site_moments_μB": {"Th1": 0.1, "Th2": 0.12}, "spin_polarisation_at_fermi_level_percent": -9, "with_spin_orbit": {"net_spin_moment_μB_per_formula_unit": 0.31}, "without_it_on_the_same_k_points": {"net_spin_moment_μB_per_formula_unit": 0.38}, "list_of_orders": [{"order": "parallel spins", "energy_meV_per_magnetic_atom": 0}, {"order": "no moments", "energy_meV_per_magnetic_atom": 4.4}]}, "structure": {"cell": {"a": 16.468, "b": 4.137, "c": 6.066}, "sites": [["Th", "4c", 0.0359, 0.25, 0.2512], ["Th", "4c", 0.2863, 0.25, 0.5147], ["Ga", "4c", 0.1072, 0.25, 0.7565], ["Ga", "4c", 0.357, 0.25, 0.0069]], "relaxed_in": "r²SCAN", "starting_structure": "a measured one from the Crystallography Open Database"}, "ground_state": {"method": "r²SCAN", "program": "dft", "energy_above_hull_meV_per_atom": 0}, "notes_on_the_results": {"notes": ["By their coarse meshes of k-points, the list's energies can be several meV off.", "The polarisation is averaged over about 0.1 eV, and is negative since it favours the minority spin.", "The magnetic order is undecided, since a rougher run with opposed spins, which are slight within the atomic spheres, ended near or below parallel spins and wasn't followed up. The values are for the lowest of the other states. DFT often gives a metal weak moments that the real one lacks, so this one's may not be real.", "No state is clearly lower than this one, of those found from seven collinear starts. The list's distances and energies, per Th, are from rougher runs with fewer k-points, on the structure relaxed from parallel spins. With the two compared states relaxed and with the full k-points, the best other state lies 6.1 meV per Th higher. One rougher run, whose opposed spins are slight within the atomic spheres, ended 1.8 meV per Th below parallel spins, and isn't counted among the other states. So their lead may be smaller."]}}